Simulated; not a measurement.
{"series": "The residual resistivity of Ru (hcp) with C between the sites", "what_changes": "their number", "about": "These values are gathered from the members' own records, and the series may have further members that aren't given here. A pair of members is compared in the methods that have both. The methods disagree on it if two put it in opposite orders, each by more than any stated margin, and it's otherwise too close to tell if one is within that margin. Signs are counted likewise. A percentage is null where the mean size is within the margin. Agreement between methods doesn't show that they're right.", "quantities": [{"quantity": "the residual resistivity, in µΩ·cm", "methods_and_checks": ["The Kubo–Greenwood formula on plane-wave DFT in VASP, with our own extrapolation from an added scattering rate η to none, in three random supercells of about 200 sites, with their atoms at rest after relaxations by a learned potential and then PBEsol. That potential alone chose the place between the sites. The cells' scatter leaves a value unsure by several per cent or more, in all the methods alike, so close members' order is unsure. We didn't calculate whether a crystal would hold so much disorder. We compared about 680 of our results with about 3 defects for each 100 sites, in PBEsol, with the dilute limit by another method and program, which they needn't match exactly. In hosts with ample carriers, about 530 defects with no spin gave a median of 0.99 times that limit, with four fifths between 0.78 and 1.22 times, and all between 0.3 and 2.5. Another 70 weak scatterers, whose limit is under 5 µΩ·cm, gave 0.8 to 2.3 times, and 34 that were run with spin 0.2 to 1.9. In semimetals and other hosts with few carriers, 46 gave 0.1 to 3.3 times. That leaves out the cases that we call unresolved and ten whose guests lay in another place, and no larger amount was compared. The functionals share these errors, so their spread is no bound on them. This method narrowly passed its lab check on crystals. r²SCAN (or PBEsol, for three with moments) was off by a factor of 1.32 on average, where our limit for passing is 1.35, against the measured residual resistivities of 21 crystals with 2 to 26% of vacancies or solutes. It gave 0.6 to 1.3 times the measured value, but 3.5 times for one nitride whose perfect crystal is unstable. It put in the right order all ten pairs that differ only in amount, and whose measured values differ by over 20%. None had interstitials or exchanged atoms, and none was of NiAl, TiN, Ru, Mo, Rh or Ir."], "members": [{"member": "3.1 for each 100 of all its sites", "r²SCAN": 9.7, "PBEsol": 9.7, "LDA": 9.6}, {"member": "6.2 for each 100 of all its sites", "r²SCAN": 22.7, "PBEsol": 22.7, "LDA": 22.5}, {"member": "12.0 for each 100 of all its sites", "r²SCAN": 40.7, "PBEsol": 40.4, "LDA": 40.2}], "agreement": {"margin": 2.0, "all methods": {"on_each_member's_sign": {"agree": 3, "disagree": 0}, "on_each_pair's_order": {"agree": 3, "disagree": 0}}, "PBEsol against r²SCAN": {"on_each_member's_sign": {"agree": 3, "disagree": 0}, "on_each_pair's_order": {"agree": 3, "disagree": 0}, "mean_difference": -0.1, "mean_absolute_difference_as_percent_of_the_mean_size": 0.4, "mean_absolute_difference_in_changes_between_members_as_percent_of_their_mean_size": 1.0}, "LDA against r²SCAN": {"on_each_member's_sign": {"agree": 3, "disagree": 0}, "on_each_pair's_order": {"agree": 3, "disagree": 0}, "mean_difference": -0.267, "mean_absolute_difference_as_percent_of_the_mean_size": 1.1, "mean_absolute_difference_in_changes_between_members_as_percent_of_their_mean_size": 1.3}}}]}